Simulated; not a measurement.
{"formula": "Co2RhPt", "space_group": "I4/mmm", "property": "magnetic ground state among collinear orders", "method": {"name": "r²SCAN", "program": "dft", "known_error": "On metals of V to Ni other than oxides and halides in our tests, it told rightly whether a magnet has a net moment or is an antiferromagnet in 82 of 96, made strong magnets' net moments 14% too large on average, and gave moments to 13 of 22 that have no magnetic order. Its competing phases and elements may have used any of our builds. Put on one zero, their energies agreed within 0.13 meV per atom in nine of ten, but about one magnetic run in fifty ended in another state."}, "notes": ["The moments are spins alone, and a site's is that within a sphere whose radius is about 0.4 of its atom's shortest bond.", "The values with spin–orbit coupling rest on a further run, with no atom moved and the spins started along c. All the others leave it out.", "Moments that are too large can reverse the polarisation's sign, as they do in iron.", "r²SCAN puts the magnetic metals Cr, Fe and Co too low in energy beside many of their compounds, so one that has been made can seem unstable, most of all where that element is among its competing phases.", "In our tests r²SCAN made most magnetic metals' net moments too large, a few by over half. A weak moment can be several times too large, and even a large one may not be real.", "The magnetic orders were compared without spin–orbit coupling, which is strong on Rh, and can change which is lowest."], "caution": "Some of these results are doubtful; see the notes after them.", "values": {"magnetic_order": "ferromagnetic", "kind_of_order_is_decided_in_this_method": true, "net_moment_μB_per_formula_unit": 5.62, "magnetisation_T": 1.25, "site_moments_μB": {"Co": 2.26, "Rh": 0.89, "Pt": 0.44}, "spin_polarisation_at_fermi_level_percent": -58, "with_spin_orbit": {"sizes_of_spin_moments_μB": {"Co": 2.25, "Rh": 0.88, "Pt": 0.43}, "net_spin_moment_μB_per_formula_unit": 5.58}, "without_it_on_the_same_k_points": {"sizes_of_spin_moments_μB": {"Co": 2.26, "Rh": 0.89, "Pt": 0.44}, "net_spin_moment_μB_per_formula_unit": 5.62}, "list_of_orders": [{"order": "parallel spins", "energy_meV_per_magnetic_atom": 0}, {"order": "spins opposed in none of the Co–Co pairs at 2.70 Å and all at 3.60 Å (no moment on Rh)", "energy_meV_per_magnetic_atom": 103}, {"order": "spins opposed in half of the Co–Co pairs at 2.70 Å and none at 3.60 Å (no moment on Rh)", "energy_meV_per_magnetic_atom": 113}]}, "structure": {"cell": {"a": 3.819, "c": 7.184}, "sites": [["Co", "4d", 0, 0.5, 0.25], ["Rh", "2a", 0, 0, 0], ["Pt", "2b", 0, 0, 0.5]], "relaxed_in": "r²SCAN", "starting_structure": "a calculated one from the Alexandria database"}, "ground_state": {"method": "r²SCAN", "program": "dft", "energy_above_hull_meV_per_atom": 22}, "notes_on_the_results": {"notes": ["By their coarse meshes of k-points, the list's energies can be several meV off.", "The polarisation is averaged over about 0.1 eV, and is negative since it favours the minority spin.", "This is the lowest state found from 12 collinear starts. The list's distances and energies, per Co, are from rougher runs with fewer k-points, on the structure relaxed from parallel spins. With the two compared states relaxed and with the full k-points, the best other state lies 98 meV per Co higher. The list leaves out further states, from +157 up."]}}